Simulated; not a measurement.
{"property": "capture of carriers at a defect's level", "host": "wurtzite GaN", "formula": "GaN", "space_group": "P6_3mc", "defect": "O on a site of N next to an interstitial N", "symbol": "O_N–N_i", "level": "(+1/0)", "method": "Every value is calculated by DFT, and not measured, in our plane-wave PAW DFT code. Each is under its method's name: the screened hybrid HSE06; DD-r²SCAN, which is r²SCAN with a share of 1/ε∞ = 0.184 of unscreened exact exchange; the middle-range hybrid HISS; or plain r²SCAN, whose gap is too narrow. The cell has 156 sites, on r²SCAN's lattice, with one mean-value k-point and smooth cutoffs centred on 510 eV (HSE06 and HISS) and 540 eV (DD-r²SCAN and r²SCAN). Each charge's start came from a search of many sites, shapes and spins in r²SCAN and HSE06, on an earlier build, or from further HSE06 relaxations that bettered it. HSE06 relaxed those starts. To find two states that a downhill path joins, one charge's structure is then given the other charge and relaxed. Each method relaxed both states at those spins, and followed each along the line through the minima, with closed shells kept unpolarised. Lower electronic states were searched for at both minima's structures, and not at the other points. The points take a looser SCF tolerance than the default, which moved a test's energy by under 0.2 meV. Where the carrier leaves its orbital on the defect, the difference of the two curves is extended as a straight line. Levels have Kumagai and Oba's correction (Phys. Rev. B 89, 195205), and count from that method's own band edges. The ions beyond the cell are added, as a second vibration that a point charge displaces, to the relaxation energies, Huang–Rhys factors, light, barriers and cross-sections. Cross-sections follow Alkauskas, Yan and Van de Walle (Phys. Rev. B 90, 075202), on each method's anharmonic curves. All take HSE06's electron–phonon coupling with the bands within 26 meV of the edge, uncorrected for the cell's charge, and a point charge's Sommerfeld factor at HSE06's harmonic mean mass. That analysis is by our own code. There is no spin–orbit coupling, dispersion term, vibrational entropy or narrowing of the gap by vibrations.", "lab_check": {"result": "This kind missed most of the marks that were set before it was compared with measurements. Only its levels passed. The figures are HSE06's, mostly for Si, Ge and GaN, and no gate oxide or silicon nitride was checked.", "levels": "Passed in HSE06 and DD-r²SCAN, and missed in the other two. 55 of 57 were found, and missed by 0.13 eV on average (10% of the gap), and by up to 0.67. DD-r²SCAN's missed by 0.13, HISS's by 0.18 and r²SCAN's by 0.28. Differences within a host missed by 0.14 eV, which is 90% of their mean size, though those over 0.2 eV had the right sign in 93% of pairs. The only three in oxides (Ga₂O₃ and ZnO) were all about 0.4 eV too shallow (34 to 71% of their depth). HSE06's gaps of GaN and AlN are 8% too narrow, and the other hybrids' 5 to 16% too wide. Oxides' gaps may be further off.", "relaxation_energies": "Missed. 20 were too large by 0.17 eV on average (53% of the measured mean), as an offset and not a factor, and the other hybrids' were larger still. In GaN about 0.07 eV of that comes from how the measured ones are defined. Changes within a host were good to 28%, and those over 0.1 eV had the right sign in 96% of pairs. Ten phonon energies were 37% too low, largely as they leave out the ions beyond the cell.", "light": "Missed. All 16 energies were too low, by 0.45 eV on average (17%; DD-r²SCAN's missed by 12% and HISS's by 11%) and by up to 1.3 in ZnO, though changes over 0.2 eV within a host all had the right sign. Ten widths in GaN were within 11% on average, but their order was unreliable.", "cross_sections": "Missed badly. 30 of 44 got a value. The 16 that release under three times their relaxation energy were off by a median factor of 10, and by up to 10⁵. The other 14 were off by a median factor of about 6,000, and by up to 10¹⁰ or more, nearly all too low, as were all 7 at attractive centres.", "barriers": "Missed. The cross-sections' own had a value for only 11, which missed by 0.02 eV on average, or as much as their size. Of the 16 classical barriers on the curves, 8 were under 0.1 eV, and the rest were 0.12 to 2.3 eV. So a high barrier or a small cross-section here doesn't show that the real capture is slow."}, "known_error": "A random sample, of 69 levels of 25 defects, was repeated in HSE06 in a cell about twice as large, at one k-point. In gaps over 2 eV the levels moved by 0.3% of the gap on average, the relaxation energies by 1.5% of their mean and the barriers by 5% of theirs. In narrower gaps those were 1.3%, 7% and 27%, the last mostly in a few cases. Cross-sections typically moved under twofold, but at worst by over 10⁵ (in Ge). By the later, fuller set of those repeats, about one in nine distances between the minima, and one in seven Huang–Rhys factors, moved by 10% or more. Searching 26 crossings in all coordinates changed their barriers by about 20% of their mean, and lowered 5 by over 0.1 eV. In a small cell, VASP's HSE06 repeated 172 sums of the two relaxation energies to 0.3% of their mean in the wider gaps, and to 0.5% in the narrower. In one more it ended in another electronic state, and was 55% higher. A barrier that rests on an extended curve is rough. Searching 61 defects again, with three times the random moves, found a lower state at 7 of their 183 stable charges (4%).", "definitions": "Q is the mass-weighted distance along the straight line from the higher charge's minimum (x = 0) to the lower's (x = 1). A charge's relaxation energy is its energy at the other's structure above its own minimum. Its phonon energy is from the cell's curvature along Q about that minimum, and its Huang–Rhys factor counts the phonons in its relaxation. A barrier on the curves is the least classical energy at which the two states meet, with the carrier at its band's edge. Tunnelling or a crossing off the line can make a real activation energy far lower, and a repulsive centre's field adds to it. Marcus's is (released − λ)²/4λ, for the mean relaxation energy λ, where the two are within twofold. A capture is inverted if it releases more than the final charge's relaxation energy. Light's energies are vertical ones, between the level and that band's edge. They're given where they lie in the gap and both charges keep the carrier on the defect, and don't show that it glows. A width is at half height, for a Gaussian. It takes one vibration along the line for all those in the cell, and so is narrower than they would give wherever soft and stiff ones both take part. A cross-section is for direct capture by many phonons alone, into one final structure, and is the coefficient over √(3kT/m), with the density-of-states mass. It leaves out capture through excited or hydrogen-like states, other vibrations, Auger capture and light, so a real one can be far larger. The carrier is taken to be in its band, though many oxides trap holes by themselves. A host's atom between the sites, with an empty site beside it, has sometimes just swung aside by about 1 Å, with its bonds whole. A small v is a vacancy.", "notes_with_values_in_HSE06_unless_they_name_another_method": ["Some of these results are doubtful; see the notes after them."], "band_gap_eV": {"HSE06": 3.21, "DD-r²SCAN": 3.69, "HISS": 4.06, "r²SCAN": 2.36}, "level_above_valence_band_eV": {"HSE06": 2.1, "DD-r²SCAN": 2.36, "HISS": 2.48, "r²SCAN": 1.58}, "distance_between_the_minima_u½Å": {"HSE06": 1.32, "DD-r²SCAN": 1.31, "HISS": 1.32, "r²SCAN": 1.3}, "longest_move_of_an_atom_Å": {"HSE06": 0.07, "DD-r²SCAN": 0.07, "HISS": 0.07, "r²SCAN": 0.07}, "part_of_each_relaxation_energy_from_ions_beyond_the_cell_eV": 0.14, "states": [{"charge": 1, "net_spin_μB": 1, "structure_in_HSE06": "One O lies on a 4-fold site of N, with 3 Ga at 1.95 Å. One N lies 0.77 Å from a 4-fold site of N, with 1 N at 1.34 Å and 3 Ga at 1.93 to 2.06 Å. Those two atoms are 4.66 Å apart. Of the host's other atoms, these have drawn apart: N–Ga from 1.95 to 2.65 Å and N–Ga from 1.95 to 2.65 Å.", "relaxation_energy_eV": {"HSE06": 0.72, "DD-r²SCAN": 0.73, "HISS": 0.77, "r²SCAN": 0.66}, "phonon_energy_meV": {"HSE06": 53, "DD-r²SCAN": 54, "HISS": 55, "r²SCAN": 51}, "Huang_Rhys_factor": {"HSE06": 12.0, "DD-r²SCAN": 13.0, "HISS": 13.0, "r²SCAN": 12.0}}, {"charge": 0, "net_spin_μB": 0, "structure_in_HSE06": "One O lies on a 4-fold site of N, with 3 Ga at 1.94 Å. One N lies 0.79 Å from a 4-fold site of N, with 1 N at 1.43 Å and 3 Ga at 1.87 to 2.00 Å. Those two atoms are 4.71 Å apart. Of the host's other atoms, these have drawn apart: N–Ga from 1.95 to 2.64 Å and N–Ga from 1.95 to 2.65 Å.", "relaxation_energy_eV": {"HSE06": 0.73, "DD-r²SCAN": 0.75, "HISS": 0.79, "r²SCAN": 0.68}, "phonon_energy_meV": {"HSE06": 54, "DD-r²SCAN": 55, "HISS": 57, "r²SCAN": 52}, "Huang_Rhys_factor": {"HSE06": 13.0, "DD-r²SCAN": 13.0, "HISS": 13.0, "r²SCAN": 12.0}}], "electron_capture": {"reaction": "O_N–N_i(+1) + e⁻ → O_N–N_i(0)", "centre": "attractive", "energy_released_eV": {"HSE06": 1.11, "DD-r²SCAN": 1.33, "HISS": 1.58, "r²SCAN": 0.79}, "barrier_on_the_curves_eV": {"HSE06": 0.05, "r²SCAN": 0.0}, "Marcus's_barrier_eV": {"HSE06": 0.05, "DD-r²SCAN": 0.12, "HISS": 0.2, "r²SCAN": 0.01}, "emitted_light_eV": {"HSE06": 0.38, "DD-r²SCAN": 0.58, "HISS": 0.79, "r²SCAN": 0.1}, "its_width_at_0_K_eV": {"HISS": 0.52}, "absorbed_light_that_frees_the_carrier_eV": {"HSE06": 1.83, "DD-r²SCAN": 2.06, "HISS": 2.35, "r²SCAN": 1.45}, "doubts_on_the_cross_section": "With the coupling at O_N–N_i(+1) instead, HSE06 gives 4e-17 cm². An attractive centre often captures much faster through its hydrogen-like states.", "direct_multiphonon_cross_section_at_300_K_cm²": {"HSE06": 2.2e-20, "DD-r²SCAN": 5.9e-21, "HISS": 1.1e-21, "r²SCAN": 5.4e-20}, "its_range_among_the_hybrids_in_decades": 1.3, "in_HSE06": {"coupling_eV_per_u½Å": 0.0001, "coupling_taken_at": "O_N–N_i(0)", "Sommerfeld_factor_at_300_K": 7.4, "coefficient_at_300_K_cm³_per_s": 5.7e-13, "cross_section_cm²": {"150 K": 3.7e-20, "450 K": 1.7e-20}, "its_activation_energy_near_300_K_eV": -0.02}}, "hole_capture": {"reaction": "O_N–N_i(0) + h⁺ → O_N–N_i(+1)", "centre": "neutral", "energy_released_eV": {"HSE06": 2.1, "DD-r²SCAN": 2.36, "HISS": 2.48, "r²SCAN": 1.58}, "Marcus's_barrier_eV": {"HSE06": 0.65, "DD-r²SCAN": 0.88, "HISS": 0.92, "r²SCAN": 0.3}, "emitted_light_eV": {"HSE06": 1.39, "DD-r²SCAN": 1.63, "HISS": 1.7, "r²SCAN": 0.92}, "its_width_at_0_K_eV": {"HSE06": 0.48, "DD-r²SCAN": 0.49, "HISS": 0.51, "r²SCAN": 0.46}, "absorbed_light_that_frees_the_carrier_eV": {"HSE06": 2.84, "DD-r²SCAN": 3.11, "HISS": 3.27, "r²SCAN": 2.26}, "direct_multiphonon_cross_section_at_300_K_cm²": {"HSE06": 2.2e-21, "DD-r²SCAN": 4.7e-23, "HISS": 3.3e-23, "r²SCAN": 1.1e-18}, "its_range_among_the_hybrids_in_decades": 1.8, "in_HSE06": {"coupling_eV_per_u½Å": 0.012, "coupling_taken_at": "O_N–N_i(+1)", "Sommerfeld_factor_at_300_K": 1.0, "coefficient_at_300_K_cm³_per_s": 2.2e-14, "cross_section_cm²": {"150 K": 9.7e-22, "450 K": 8.8e-21}, "its_activation_energy_near_300_K_eV": 0.07}}, "agreement_between_methods": {"the_level_lies": {"in the gap's upper half": "HSE06, DD-r²SCAN, HISS and r²SCAN"}, "the_lower_barrier_on_the_curves_is": {"the electron's": "HSE06, DD-r²SCAN, HISS and r²SCAN"}, "the_electron's_capture_is": {"inverted": "HSE06, DD-r²SCAN, HISS and r²SCAN"}, "the_hole's_capture_is": {"inverted": "HSE06, DD-r²SCAN, HISS and r²SCAN"}, "range_of_λ_among_the_hybrids_as_percent_of_its_mean": 8}, "atoms_in_HSE06": {"orbital_that_takes_the_carrier": "By Löwdin's projections at x = 0.5 and one k-point, which can make like atoms differ, it has 58% on N2 (mostly p) and 16% on N1 (mostly p), and 2% on the half of the atoms that is furthest from the defect.", "bonds_and_near_distances_that_change_most_Å_from_+1_to_0": ["Ga8–N2 1.911 → 1.820", "N2–N1 1.340 → 1.430", "N2–Ga7 1.893 → 1.825", "Ga2–N1 1.931 → 1.867", "Ga1–N1 1.930 → 1.867", "Ga6–N1 2.060 → 2.003"], "columns": "atom | place at x = 0, in Å from the defect's middle | move to x = 1, in Å | moments at x = 0 and 1, in μB | Bader charges likewise", "nearest_atoms": ["N1 | 0.18 -0.10 -2.32 | 0.04 -0.03 0.00 | 0.19 0.00 | -1.05 -1.20", "O1 | -0.18 0.10 2.32 | 0.00 0.00 0.04 | 0.00 0.00 | -1.36 -1.36", "N2 | -0.64 0.37 -3.27 | -0.02 0.02 -0.05 | 0.54 0.00 | -0.80 -1.15", "Ga1 | 1.70 1.09 -2.23 | -0.04 -0.03 -0.02 | 0.04 0.00 | 1.69 1.70", "Ga2 | -0.10 -2.01 -2.23 | 0.00 0.04 -0.02 | 0.04 0.00 | 1.69 1.69", "Ga3 | -1.80 1.04 2.88 | 0.00 0.00 0.00 | 0.00 0.00 | 1.74 1.74", "Ga4 | 1.44 1.04 2.87 | 0.00 0.00 0.00 | 0.00 0.00 | 1.74 1.74", "Ga5 | -0.19 -1.77 2.88 | 0.00 0.00 0.00 | 0.00 0.00 | 1.74 1.74", "Ga6 | -0.16 0.10 -0.30 | 0.01 -0.01 -0.07 | 0.00 0.00 | 1.71 1.70", "Ga7 | -2.08 1.20 -2.36 | 0.04 -0.03 -0.05 | 0.02 0.00 | 1.69 1.69", "Ga8 | -0.24 0.14 -5.12 | -0.02 0.01 0.05 | 0.03 0.00 | 1.70 1.70"]}, "curves_in_HSE06": {"columns": "x | Q in u½Å | the cell's energy in eV above its own minimum, of O_N–N_i(+1) | of O_N–N_i(0). Brackets mark a point that the curve leaves out, as one charge's electrons are changing their state there or before it, and a dash one that wasn't obtained.", "points": ["-2.08 | -2.75 | 2.609 | –", "-1.54 | -2.03 | 1.406 | (3.484)", "-1.01 | -1.34 | 0.604 | 2.337", "-0.49 | -0.65 | 0.142 | 1.305", "0.00 | 0.00 | 0.000 | 0.591", "0.25 | 0.33 | 0.036 | 0.334", "0.50 | 0.66 | 0.144 | 0.149", "0.75 | 0.99 | 0.323 | 0.038", "1.00 | 1.32 | 0.572 | 0.000", "1.48 | 1.96 | 1.254 | 0.143", "1.99 | 2.62 | 2.243 | 0.606", "2.49 | 3.29 | 3.507 | 1.407", "3.01 | 3.98 | (4.896) | 2.609"]}, "host_crystal": {"primitive_cell_Å": ["3.1839 0.0000 0.0000", "-1.5920 2.7574 0.0000", "0.0000 0.0000 5.1846"], "supercell_matrix": [[3, -1, 1], [-2, -3, 2], [1, -2, -2]], "nearest_image_Å": 12.6, "means_over_directions_in_r²SCAN": {"optical_permittivity": 5.43, "static_permittivity": 9.95, "mean_longitudinal_optical_phonon_meV": 91}, "masses_of_one_band_and_valley_in_HSE06": {"electron": {"density_of_states": 0.2, "harmonic_mean": 0.2}, "hole": {"density_of_states": 1.4, "harmonic_mean": 0.51}}}, "notes_on_the_results": {"notes_with_values_in_HSE06_unless_they_name_another_method": ["This O_N–N_i(0) lies 0.43 eV above the lowest that was found at that charge, and so is metastable. The level between the two charges' lowest states is at 1.67 eV from the valence band's edge.", "At the charge +1 the two parts aren't bonded to each other, but lie on opposite sides of one Ga.", "At the charge 0 the two parts aren't bonded to each other, but lie on opposite sides of one Ga."]}, "run_times": ["HSE06 relaxation and search for lower electronic states in our DFT code, 4 runs (157 atoms): 21 to 31 s each on one H100.", "HSE06 in our DFT code: both charges' relaxations, the points of both curves, and the searches for lower electronic states (157 atoms): 196 s on one H100.", "HSE06 relaxation of the perfect supercell, and band edges in the primitive cell, in our DFT code (156 atoms): 16 s on one H200.", "HSE06 electron–phonon couplings with the band edges in our DFT code (157 atoms): 149 s on one H100.", "DD-r²SCAN in our DFT code: both charges' relaxations, the points of both curves, and the searches for lower electronic states (157 atoms): 213 s on one H100.", "DD-r²SCAN relaxation of the perfect supercell, and band edges in the primitive cell, in our DFT code (156 atoms): 14 s on one H200.", "HISS in our DFT code: both charges' relaxations, the points of both curves, and the searches for lower electronic states (157 atoms): 260 s on one H100.", "HISS relaxation of the perfect supercell, and band edges in the primitive cell, in our DFT code (156 atoms): 27 s on one H200.", "r²SCAN in our DFT code: both charges' relaxations, the points of both curves, and the searches for lower electronic states (157 atoms): 1,302 s on 32 vCPUs (AMD EPYC 9755).", "r²SCAN relaxation of the perfect supercell, and band edges in the primitive cell, in our DFT code (156 atoms): 72 s on 32 vCPUs (Intel Xeon)."]}